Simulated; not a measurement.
{"formula": "Ga2O3", "space_group": "P6_3/mmc", "property": "band gap", "method": {"name": "HSE06, without phonons or spin–orbit coupling, but for the values that name the coupling", "program": "dft", "known_error": "In our tests on 31 oxides and halides of Zn, Cd, Ga, In, Ge, Sn or Sb, HSE06's gap was nearly always narrower than the measured one, by 0.55 eV on average."}, "caution": "The crystal's structure or ground state is in some doubt; see the notes after the results.", "structure": {"cell": {"a": 3.144, "c": 11.899}, "sites": [["Ga", "2a", 0, 0, 0], ["Ga", "2c", "1/3", "2/3", 0.25], ["O", "2b", 0, 0, 0.25], ["O", "4f", "1/3", "2/3", 0.0808]], "relaxed_in": "r²SCAN", "starting_structure": "a calculated one from the Alexandria database"}, "values": {"band_gap_eV": 3.94, "gap_type": "direct", "valence_top_at": "Γ", "conduction_bottom_at": "Γ", "least_direct_gap_eV": 3.94, "band_gap_with_spin_orbit_eV": 3.94}, "measured": ["Measured on Ga2O3 (beta, monoclinic, C2/m): band gap 4.6 eV (powder, 300 K, diffuse reflectance).", "Measured on Ga2O3 (monoclinic, C2/m): band gap 4.9 eV.", "Measured on Ga2O3 (β, C2/m): band gap 4.8 eV (298 K).", "Measured on Ga2O3 (β, C2/m): smallest direct gap 4.9 eV (ARPES)."], "ground_state": {"method": "r²SCAN", "program": "dft", "energy_above_hull_meV_per_atom": 82, "band_gap_eV": 2.85, "magnetic_order": "none"}, "notes_on_the_results": {"notes": ["Spin–orbit coupling doesn't change the gap in r²SCAN on this structure, and so is taken not to change HSE06's.", "The remaining notes are on the crystal's structure and ground state.", "The crystal lies 82 meV per atom above another structure of this formula, a measured one (COD 2004987) in space group C2/m."]}, "run_times": {"this_property": ["HSE06 single point with band energies (10 atoms, 98 k-points, bands at 6 k-points): 12 s on 16 vCPUs (AMD EPYC).", "r²SCAN+SOC single point with band energies (10 atoms, 98 k-points, with a search for the band edges over many further k-points): 10 s on 16 vCPUs (AMD EPYC).", "Together these used 5.9 vCPU-minutes.", "Of these, the runs added for a study of the band edges with spin–orbit coupling (methods run: r²SCAN+SOC) used 2.7 vCPU-minutes.", "A calculation may also rest on runs that weren't added for it."]}}